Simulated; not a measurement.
{"formula": "Zn4TeSe3", "space_group": "P-43m", "property": "point defect", "of": {"defect": "Te on Zn's site"}, "method": {"name": "DD-RSH-CAM supercell at one k-point, with the atoms relaxed from where r²SCAN+rVV10 left them after a search in PBEsol, and corrected for its size, with r²SCAN+rVV10's changes of energy in a larger supercell of 96 atoms", "program": "VASP 6.6.1, with our DFT code for the band gap and the permittivities, and pydefect 0.10.1 for the correction", "known_error": "This sort of defect wasn't checked systematically, but donors' levels deeper than 0.1 eV were 0.4 eV from measured ones on average, and anion vacancies' 0.2 eV; those tests had no larger supercell and no relaxation in the hybrid."}, "notes": ["Charges from +4 to −2 were calculated, in a supercell of 48 atoms whose images lie 10.0 Å apart. There, at one mean-value k-point, away from Γ, VASP relaxed 27 defect structures with PBEsol, and then, with r²SCAN+rVV10, the best at each charge that the defect held. A relaxation stops, often at its first step in the second functional, once it is predicted to gain under 4 meV more in the first or 8 meV in the second, and that gain is counted. One that runs out of steps may have up to 50 meV left. The size correction (after Kumagai and Oba) uses a static permittivity of 9.7.", "Only the nearest neighbours are listed, so longer bonds may be left out.", "The remaining notes are on the crystal's structure and ground state.", "The gap in r²SCAN+rVV10 is typically 20 to 30% too narrow, by our tests.", "With spin–orbit coupling a gap in r²SCAN+rVV10 is usually too narrow, so it needn't be nearer the real one than the gap without."], "caution": "Some of these results are doubtful; see the notes after them.", "structure": {"cell": {"a": 5.754}, "sites": [["Zn", "4e", 0.2591, 0.2591, 0.2591], ["Te", "1a", 0, 0, 0], ["Se", "3c", 0, 0.5, 0.5]], "relaxed_in": "r²SCAN+rVV10", "starting_structure": "an ordered model of a disordered alloy, made by putting other elements into a structure from the Materials Project or the Crystallography Open Database and relaxing it with the learned potential PET-OMat"}, "values": {"host_band_gap_eV": 2.61, "stable_charges": [2, 1, 0, -1, -2], "transition_levels": [{"charges": "+2/+1", "above_valence_band_eV": 0.6, "below_conduction_band_eV": 2.01}, {"charges": "+1/0", "above_valence_band_eV": 0.93, "below_conduction_band_eV": 1.68}, {"charges": "0/-1", "above_valence_band_eV": 2.05, "below_conduction_band_eV": 0.56}, {"charges": "-1/-2", "above_valence_band_eV": 2.13, "below_conduction_band_eV": 0.48}], "capture_of_a_carrier": {"charge_before": 1, "captures": "electron", "zero_phonon_line_eV": 1.68, "relaxation_energy_eV": 0.5, "mean_phonon_energy_meV": 19, "huang_rhys_factor": 26.0, "classical_barrier_to_nonradiative_capture_eV": 0.69, "emission_peak_if_radiative_eV": 1.18, "emission_width_at_300_K_eV": 0.39}}, "ground_state": {"method": "r²SCAN+rVV10", "program": "our DFT code", "energy_above_hull_meV_per_atom": 20, "magnetic_order": "none"}, "notes_on_the_results": {"notes": ["VASP then relaxed the perfect cell and seven of the defect's structures in DD-RSH-CAM, on the same lattice but without dispersion forces. The perfect cell's atoms moved by up to 0.02 Å, which gained 0.01 eV, and the defect's structures were given the same moves beforehand. The valence-band top is the perfect cell's highest level, moved by r²SCAN's step from its k-point to the true top. The gap of 2.61 eV is DD-RSH-CAM's by our DFT code on r²SCAN's structure, less the 0.04 eV by which relaxing narrowed it at the cell's k-point. These values leave out spin–orbit coupling, which narrows the ground state's gap by 0.17 eV. DD-RSH-CAM's share of exact exchange falls from 100% at short range to 15% at long range, which is the inverse of the crystal's electronic permittivity, and is half way between at 0.4 Å.", "With r²SCAN+rVV10, VASP also relaxed the states that are stable or nearly so in a larger supercell, of 96 atoms whose images lie 14.1 Å apart, and corrected them likewise. That changed their energies by −0.07 eV at +2, −0.05 eV at +1, −0.05 eV at 0, +0.03 eV at −1 and +0.17 eV at −2. DD-RSH-CAM wasn't run in that cell, and its energies at those charges are given the same changes. A still larger cell might move a level by up to as much again, either way.", "As the Fermi level rises through the gap, the defect's charge goes from +2 to +1, then 0, then −1, then −2. (+2/+1) lies 0.60 eV above the valence-band top and 2.01 eV below the conduction-band bottom. (+1/0) lies 0.93 eV above the valence-band top and 1.68 eV below the conduction-band bottom. (0/−1) lies 2.05 eV above the valence-band top and 0.56 eV below the conduction-band bottom. (−1/−2) lies 2.13 eV above the valence-band top and 0.48 eV below the conduction-band bottom.", "Counting from the valence-band top, the study from r²SCAN+rVV10's energies, in HSE06's gap of 2.1 eV, has (+2/+1) at 0.38 eV; (+1/0) at 0.73 eV; (0/−1) at 1.62 eV; (−1/−2) at 1.81 eV. That puts (+2/+1) 1.74 eV, (+1/0) 1.39 eV, (0/−1) 0.51 eV and (−1/−2) 0.32 eV below HSE06's conduction-band bottom.", "At a charge of +2, it has 3 Se at 2.69 to 2.72 Å and 1 Te at 2.73 Å, where Zn had 3 Se at 2.46 Å and 1 Te at 2.58 Å. At a charge of +1, with one unpaired electron and 86% of the atoms' spin on one Te and one Se, it has 3 Se at 2.70 to 3.09 Å and 1 Te at 2.73 Å, where Zn had 3 Se at 2.46 Å and 1 Te at 2.58 Å, and lies 0.6 Å off the site. At a charge of 0, it has 2 Se at 2.70 Å and 1 Te at 2.79 Å, where Zn had 3 Se at 2.46 Å and 1 Te at 2.58 Å (of which 1 Se is now 3.40 Å away), and lies 1.0 Å off the site. At a charge of −1, with one unpaired electron and 64% of the atoms' spin on one Te, it has 3 Se at 2.53 to 3.05 Å and 1 Zn at 2.68 Å, where Zn had 3 Se at 2.46 Å and 1 Te at 2.58 Å (of which 1 Te is now 3.45 Å away), and lies 1.4 Å off the site, and one Se atom has moved 1.2 Å away from the defect's site. At a charge of −2, it has 1 Se at 2.51 Å and 1 Zn at 2.56 Å, where Zn had 3 Se at 2.46 Å and 1 Te at 2.58 Å (of which 1 Te is now 3.47 Å away and 2 Se are now 3.13 to 3.37 Å away), and lies 1.6 Å off the site, and one Se atom has moved 1.4 Å away from the defect's site.", "The defect's own relaxation in DD-RSH-CAM gained 0.20 eV at +4, 0.06 eV at +3, 0.05 eV at +2, 0.04 eV at +1, 0.03 eV at 0, 0.06 eV at −1 and 0.06 eV at −2.", "At a charge of +1 the defect can capture an electron from the conduction-band bottom, which frees 1.68 eV. The atoms then move, by 4.7 amu^½ Å in mass-weighted distance, and give 0.50 eV to phonons, so the emission peaks at 1.18 eV. Of that relaxation, 0.09 eV is the correction for the cell's size, mostly for the ions' polarisation beyond it. The motion and its forces are only those within the cell. By the forces that set off that motion, the phonons' mean energy is 19 meV, and so the Huang–Rhys factor is 26. That makes the band 0.23 eV wide at half its height in the cold, and 0.39 eV at 300 K. The two states' parabolas cross 0.69 eV up, which is the classical barrier to capture without light. Any error in DD-RSH-CAM's gap passes into these energies. Stiff modes rule the phonons' mean energy, so the Huang–Rhys factor is a lower bound. This hybrid's light wasn't checked against measurement.", "The charge −1 is stable by only 0.04 eV, which is within this method's error, so it may not be stable at all."]}, "run_times": {"this_property": ["Our DFT code, r²SCAN DFPT permittivity and Born charges with their ground state (8 atoms, 5×5×5 k-mesh, 7×7×7 k-mesh for the density and further k-points of its own for the field's response): 69 s on 4 vCPUs (AMD EPYC).", "Our DFT code, RPA@r²SCAN dielectric matrix at one q-point with its ground state (8 atoms, 4 k-points, 795 empty bands, 150 eV screening cutoff): 10 s on 16 vCPUs (AMD EPYC).", "Our DFT code, DD-RSH-CAM single point (8 atoms, 54 k-points): 24 s on 16 vCPUs (AMD EPYC).", "Our DFT code, r²SCAN single point, 2 runs (8 atoms): 8 s (54 k-points) and 8 s (256 k-points) on 4 vCPUs (AMD EPYC).", "Our DFT code, r²SCAN single point with band energies, 3 runs (8 atoms): from 7 s (54 k-points, bands at 3 k-points) to 10 s (54 k-points, bands at 36 k-points) on 4 vCPUs (AMD EPYC), summing to 25 s.", "Our DFT code, HSE06 single point (8 atoms, 54 k-points): 17 s on 16 vCPUs (AMD EPYC).", "Our DFT code, r²SCAN DFPT Γ-point phonons, permittivity and Born charges with their ground state (8 atoms, 5×5×5 k-mesh, 7×7×7 k-mesh for the density and further k-points of its own for the field's response): 40 s on 16 vCPUs (AMD EPYC).", "pydefect, finite-size charge corrections, 37 runs: 2 to 4 s each on 4 vCPUs, summing to 88 s.", "Its runs, timed or not, include those on the perfect crystal, and the semilocal search for the defect's structures."]}}